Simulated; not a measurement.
{"formula": "Zr6Cu7Zn16", "space_group": "Fm-3m", "property": "relaxed structure and formation energy", "method": {"name": "r²SCAN", "program": "dft", "known_error": "On alloys and other crystals with few anions or none in our tests, it missed measured formation enthalpies by 0.05 eV per atom and volumes by 1.5% on average. Its competing phases and elements may have used one too. Put on one zero, their energies agreed within 0.13 meV per atom in nine of ten, but about one magnetic run in fifty ended in another state."}, "notes": ["A learned potential took the relaxation's first steps, and DFT finished it. No distortion of lower symmetry was looked for, except any that an order of spins or orbitals brings, so the crystal may be unstable against one.", "The hull is built from a list of measured and predicted phases of these elements, in the same method. Most of those were relaxed by a learned potential and then loosely by DFT, which in a few left the potential's cell as it was.", "In our tests the cohesive energies of 22 transition metals missed by 0.4 eV per atom on average, and a compound carries its elements' errors in proportion.", "The states at the Fermi level are averaged over about 0.1 eV.", "A label such as Cu1 counts that element's sites, in the structure's order.", "The formation energy is relative to ω-Zr (lower in r²SCAN than its usual form), fcc Cu and hcp Zn.", "Our list of phases has no other structure of this formula, so none was compared."], "values": {"formation_energy_eV_per_atom": -0.281, "energy_above_hull_meV_per_atom": 0, "cohesive_energy_eV_per_atom": 3.21, "band_gap_eV": 0.0, "states_at_fermi_level_per_eV_per_atom": 0.43, "unenhanced_sommerfeld_coefficient_mJ_per_K2_per_mol_of_atoms": 1.03, "density_g_per_cm3": 7.85, "volume_Å3_per_atom": 14.88, "magnetic_order": "none", "dimensions_of_bonding": 3, "is_polar": false, "nearest_neighbours_Å": {"Cu–Zn": 2.45, "Zr–Zn": 2.87}, "neighbours": {"Zr": "8 Zn (4 at 2.87 and 4 at 3.00 Å), 4 Cu at 3.07 Å and 4 Zr at 3.34 Å", "Cu1": "8 Zn at 2.49 Å [cube]", "Cu2": "8 Zn (4 at 2.45 and 4 at 2.63 Å) and 4 Zr at 3.07 Å [icosahedron]", "Zn1": "4 Cu (1 at 2.49 and 3 at 2.63 Å), 6 Zn (3 at 2.67 and 3 at 2.88 Å) and 3 Zr at 3.00 Å", "Zn2": "3 Cu at 2.45 Å, 6 Zn (3 at 2.67 and 3 at 2.78 Å) and 3 Zr at 2.87 Å [icosahedron]"}, "lowest_mixture_of_other_formulas": [{"formula": "ZrCu2Zn3", "space_group": "P6/mmm", "share_of_atoms": 0.672, "formation_energy_eV_per_atom": -0.24, "structure_is_from": "Alexandria"}, {"formula": "ZrZn2", "space_group": "Fd-3m", "share_of_atoms": 0.272, "formation_energy_eV_per_atom": -0.374, "structure_is_from": "the Materials Project"}, {"formula": "ZrCu4Zn8", "space_group": "I4/mmm", "share_of_atoms": 0.056, "formation_energy_eV_per_atom": -0.193, "structure_is_from": "Alexandria"}], "energy_above_that_mixture_meV_per_atom": -7}, "structure": {"cell": {"a": 11.995}, "sites": [["Zr", "24e", 0.3033, 0, 0], ["Cu", "4a", 0, 0, 0], ["Cu", "24d", 0, 0.25, 0.25], ["Zn", "32f", 0.12, 0.12, 0.12], ["Zn", "32f", 0.3319, 0.3319, 0.3319]], "relaxed_in": "r²SCAN", "before_relaxation": {"source": "a calculated one from the Materials Project", "space_group": "Fm-3m", "cell": {"a": 12.185}, "sites": [["Zr", "24e", 0.3041, 0, 0], ["Cu", "4a", 0, 0, 0], ["Cu", "24d", 0, 0.25, 0.25], ["Zn", "32f", 0.1198, 0.1198, 0.1198], ["Zn", "32f", 0.3323, 0.3323, 0.3323]]}}, "notes_on_the_results": {"notes": ["The relaxed crystal is itself among the listed phases, one from the Materials Project, and the Materials Project or the COD lists a sample in its space group.", "No lower state came from starting with parallel or opposed spins."]}, "run_times": {"relaxation_and_ground_state": ["The learned potential PET-MAD, first guess at the structure, which DFT may not use (29 atoms): 12 s on 4 vCPUs (Intel Xeon).", "r²SCAN single point, 13 runs: from 15 s (29 atoms, 128 k-points, light settings) to 4.7 min (58 atoms, 54 k-points, spin-polarised, light settings) on 4 vCPUs, summing to 20 min.", "r²SCAN relaxation (29 atoms, 5×5×5 k-mesh, 5 steps): 51 s on 4 vCPUs (Intel Xeon 6975P-C).", "r²SCAN single point with band energies (29 atoms, 5×5×5 k-mesh, bands at 29 k-points): 62 s on 4 vCPUs (Intel Xeon Platinum 8259CL).", "Together these used 88 vCPU-minutes."]}}